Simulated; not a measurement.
{"film": "amorphous In–Sc oxide (In:Sc = 5:1)", "defect": "an oxygen vacancy", "series": "Oxygen vacancies in amorphous In–Sc oxide (In:Sc = 5:1), from site to site", "method": "Plane-wave PAW DFT in our DFT code, at the one k-point (¼, ¼, ¼) and at the film's own fixed lattice. r²SCAN found the structures, with the middle of a smooth cutoff at 330 eV in the searches and then at 540 eV. HSE06, DD-PBE0 and HISS are single points at those structures, at 510 eV. DD-PBE0 has 1/ε∞ = 0.246 of exact exchange, by the film's calculated ε∞, and HISS is a double range-separated hybrid. An even number of electrons was relaxed without spin, and then tested for a lower magnetic state in r²SCAN, but in the hybrids only at saddles with a narrow gap. \"HSE06, relaxed\" is no single point, but has each structure converged again in HSE06. At each charge DFT relaxed starting structures about the site, and for a full shell that stayed there a learned potential proposed more. The lowest form at the site was taken, which needn't be the lowest in the cell. Where hops were searched, it then settled, step by step, into any lower minimum that it reaches with its electrons kept, either over less than 0.2 eV or, if that minimum is no hop away, by a way no higher than its lowest hop. Values are for the settled form unless they say otherwise. A vacancy lies at that O site of the perfect film which is left over when all O are matched to those by the least movement, so it can move while trapped electrons stay on some of the same metals. An ionised one often settles at another site, and its main level then includes that move. Annealing, which wasn't done, would let an ionised one find lower sites and the glass close up further about it, and so raise its levels. Where no other start held two electrons, some moved metals or an O by 1 to 3 Å to make room for them, and how fast such a form arises is unknown. A formation energy has the Fermi level at the conduction edge, counts O from ½O₂ and H from ½H₂ at rest, and has Kumagai and Oba's correction for a charge's images. A level (q/q′) is the Fermi level at which those charges tie. Levels are counted from the same method's conduction edge in the perfect cell, with its atoms at rest, so a negative one is in the gap and a positive one in the band. That edge is at Γ, from a 2×2×2 mesh. Electrons that spread over more than a quarter of the atoms are the band's, and give no value. Atoms' shares and charges, lengths and harmonic wavenumbers are r²SCAN's. A free energy adds the ideal gas and three modes for each atom that comes or goes, and no other change in the film's vibrations or edges. To see whether the glass itself had relaxed, each full shell's form was undone, with any missing O put back in the best of up to 25 holes. A form one hop away wasn't, and may include such a gain. It's the end of one of the lowest few hops, and others may end lower. A metal counts as bonded to O and to H within 2.65 and 2.45 Å for In and 2.7 and 2.5 Å for Sc. A bond to O is broken or made if it passes that by 0.15 Å on both sides. Coordinates are in Å from the O, the vacant site, the H or the middle of two H.", "film's_making": "The film is modelled by 6 cubic and periodic cells of 150 atoms, with no surface and no hydrogen of their own. They're fully oxidised (In at +3, Sc at +3), so no cation dopes them, and they have no carriers. A learned potential cooled each from a melt, at 30 K/ps from 1,900 to 700 K, at no pressure. Its cations began mixed at random, and cells so small can't show whether they would separate. 2 more of this film's cells were dropped for beginning to crystallise. r²SCAN relaxed the cells to zero pressure, though a cube keeps a shear stress, mostly of 1 to 2 GPa, and aged them: it put a vacancy (neutral, and +2) or a proton at each O, or a hydride beside each metal atom, relaxed, undid that and relaxed again, and kept forms that were over 0.04 eV lower with no O–O or metal–metal bond. A wider search can still find lower ones. A sputtered or ALD film isn't made so, and its structure may differ.", "known_errors": "A random sample of defects was repeated, across some tens of amorphous oxides of In or Sn with various other cations. At the same structures, 34 r²SCAN levels differed in VASP by 0.03 eV, and 70 formation energies by 0.05 (root mean squares; 2 and 4% of the gap). From each method's conduction edge, 136 levels lay on average 0.53 eV higher in r²SCAN than in the RPA with G₀W₀'s edge, and 0.38 higher in HSE06 (20 and 14% of G₀W₀'s gap). DD-PBE0's and HISS's differed from the RPA's by 2 and 4% of it (root mean squares), though their gaps are 19 and 23% wider. None of those was a one-electron level, or that of a hydroxyl's own search. The following tests are of the same methods in amorphous In–Ga–Zn oxides, and not in this film. At 34 sites r²SCAN's search was repeated with twice the effort and another seed. Of their 60 forms, 49 kept their energy within 0.05 eV. Seven came out lower, by up to 0.4 eV (about 30% of r²SCAN's gap), and four higher, by up to 0.75. Forms in five compositions were relaxed again in cells eight times as large, in r²SCAN at the lower cutoff and with no new search. Some bare vacancies then gave their electrons to the band, and fell by 0.4 to 1.5 eV (30% of r²SCAN's gap or more), so the small cell can hold forms that a film wouldn't. They were all three neutral ones whose filled level lay within 0.3 eV of the conduction edge, three of 13 from there to 0.7, and seven of nine at +1 within 0.6, but none of 13 deeper forms. With electrons kept at the defect, 39 levels moved by 0.05 eV (root mean square; 4% of that gap), and 81 formation energies by 0.06, but 20 others, in which more than five atoms move over 0.5 Å, by 0.18 (15%). Where the ionised vacancy barely stays at its site, how far it settles depends on the search. ", "lab_check": "Nothing that this method gives for defects in this film has been checked against measurements. Against six measured amorphous oxides with Sn or Mg, HSE06's gaps were on average 31% too narrow, and HISS's and DD-PBE0's 12 and 15% off (root mean squares). What follows is of the same method in oxides of In, Ga and Zn alone. We found no measured thermodynamic level or formation energy of this defect in an amorphous film, so those and their trends with composition are unchecked. In crystalline ZnO, each method makes the vacancy deep, with no stable +1 charge, as is observed. Its filled level's depth there was 32% (1.0 eV) less than its absorption peak's energy in HSE06, which misses our bar of 0.8 eV, and 9 to 11% less in DD-PBE0 and HISS. With no bar set, 53 neutral vacancies' filled levels in amorphous InGaZnO₄ were compared with the mean optical depths of states in two sorts of transistor, which were put down to vacancies only by comparison with DFT. On average HSE06's were 17 and 31% too shallow, DD-PBE0's 36 and 13% too deep, and HISS's within 15%. HSE06's gap of amorphous InGaZnO₄ is 21% under measured ones, and DD-PBE0's and HISS's are 8 to 9% over.", "cell": {"atoms": "In50 Sc10 O90", "side_Å": 12.52, "film's_density_g/cm³": 6.45}, "site": "cell 4, site 95 (In3Sc), an O that was chosen at random, apart from its cell's others", "that_O_in_the_perfect_film": {"its_metals_(and_how_many_O_each_has)": "Sc at 2.13 Å (6 O), In at 2.13 Å (6 O), In at 2.14 Å (6 O), In at 2.27 Å (7 O)", "Bader_charge_e": -1.32, "electron's_potential_energy_over_the_mean_at_O_eV": 0.28, "atoms_within_3.5_Å_xyz": "O 0.00 0.00 0.00; Sc -1.41 -0.90 1.31; In 1.80 -0.52 1.01; In -1.11 0.15 -1.83; In -0.02 2.15 0.75; O 0.22 -0.78 2.52; O 2.09 1.62 0.33; O -1.90 1.05 1.63; O 0.12 -1.61 -2.21; O -1.33 2.21 -0.98; O -2.51 -1.11 -0.63; O 2.91 -0.86 -0.87; In 2.63 1.19 -1.65; O -1.18 -3.02 1.04"}, "cell's_gap_eV": {"r²SCAN": 1.44, "HSE06": 2.35, "DD-PBE0": 3.01, "HISS": 3.24, "HSE06, relaxed": 2.47}, "calculated_static_permittivity_in_the_correction": 18.0, "charges": [{"charge": "+2", "starting_structures": "25", "film's_change": {"furthest_move": "O by 0.54 Å", "move_over_0.5_Å": "1 O", "bonds_broken": "1 In–O", "bonds_made": "2 In–O"}, "atoms_within_3.5_Å_xyz": "O 0.21 -0.95 2.02; In 1.95 -0.58 1.00; In -1.22 0.15 -1.96; O 1.83 1.47 0.28; Sc -1.65 -1.06 1.40; In -0.06 2.33 0.83; O 0.30 -1.26 -2.17; O -1.19 2.03 -0.94; O -1.76 0.97 1.58; O -2.35 -1.08 -0.57; O 2.94 -0.84 -0.87; In 2.55 1.19 -1.70", "formation_energy_eV": {"r²SCAN": 2.4, "HSE06": 2.3, "DD-PBE0": 2.91, "HISS": 3.14}, "of_which_the_images'_correction_in_r²SCAN_eV": 0.28, "a_lower_form_one_hop_away": {"hop": "the vacancy moves", "barrier_in_r²SCAN_eV": 0.72, "formation_energy_eV": {"r²SCAN": 2.21, "HSE06": 2.15, "DD-PBE0": 2.77, "HISS": 3.02, "HSE06, relaxed": 2.19}}}, {"charge": "+1", "starting_structures": "3, of which 3 gave electrons to the conduction band", "no_form": "r²SCAN found none here, and the hybrids weren't tried."}, {"charge": "0", "starting_structures": "68, of which 45 gave electrons to the conduction band and 10 went to another place or bonding", "trapped_electrons": {"of_the_highest_filled_level": "In with 4 O has 24% (and gains 0.75 e), In with 5 O has 11% (and gains 0.35 e)", "closest_of_those_metals": "In–In at 2.99 Å, against 4.71 in the perfect film"}, "film's_change": {"furthest_move": "In by 1.64 Å", "move_over_0.5_Å": "2 In and 3 O", "bonds_broken": "3 In–O", "bonds_made": "2 In–O"}, "atoms_within_3.5_Å_xyz": "In 1.75 -0.73 0.92; O 1.78 1.43 0.27; In -1.22 0.21 -1.96; O -1.98 -1.23 -0.49; Sc -1.54 -1.04 1.58; In -0.07 2.34 0.82; O -1.76 0.99 1.55; O 0.22 -0.72 2.49; O -1.24 2.09 -0.94; In -0.09 -2.54 -0.58; O 0.30 -1.24 -2.34; O 3.01 -0.81 -0.93; In 2.59 1.21 -1.69", "trapped_electrons'_Kohn–Sham_level_eV": {"r²SCAN": -0.48, "HSE06": -0.92, "DD-PBE0": -1.55, "HISS": -1.34, "HSE06, relaxed": -1.12}, "formation_energy_eV": {"r²SCAN": 4.26, "HSE06": 3.94, "DD-PBE0": 3.97, "HISS": 4.38, "HSE06, relaxed": 3.95}}], "level_(+2/0)_from_the_conduction_edge_eV": {"r²SCAN": 0.93, "HSE06": 0.82, "DD-PBE0": 0.53, "HISS": 0.62}, "that_level_with_the_lower_forms_one_hop_away_eV": {"r²SCAN": 1.02, "HSE06": 0.89, "DD-PBE0": 0.6, "HISS": 0.68, "HSE06, relaxed": 0.88}, "stable_charge_at_the_conduction_edge,_before_any_hop": {"r²SCAN": "+2", "HSE06": "+2", "DD-PBE0": "+2", "HISS": "+2"}, "those_methods_agree_on_it": true, "notes": ["At charge +2, relaxing in HSE06 led to another structure, with a move of 0.7 Å, so that has no value.", "At charge 0, r²SCAN's search found a way under 0.2 eV high on which it gives electrons to the conduction band.", "At charge 0, the first starts gave no form, so further ones moved metals or an O by 1 to 3 Å, and how fast this one arises is unknown.", "At charge 0, a start in which the vacancy went to another site lay 1.3 eV lower in the search."], "note_on_the_runs": "A run of rough relaxations has up to four, with the time of all and the steps of the longest.", "run_times": ["rough r²SCAN relaxations of a search, in our DFT code, 38 runs (149 to 150 atoms): 68 to 1,110 s each on 4 vCPUs (AMD EPYC, Intel Xeon).", "relaxations with a learned potential, and not DFT, 2 runs (149 atoms): 6 to 9 s each on one shared H100.", "r²SCAN relaxation and single point, in our DFT code, 3 runs (149 to 150 atoms): 207 to 278 s each on 8 vCPUs (AMD EPYC, AMD EPYC 9755).", "single points in HSE06, DD-PBE0, HISS, with the search for lower states, in our DFT code, 2 runs (149 to 150 atoms): 44 to 45 s each on one H100.", "HSE06 relaxation and single point, in our DFT code, 2 runs (149 atoms): 23 to 32 s each on one H100.", "single points in HSE06, DD-PBE0, HISS, with the search for lower states, in our DFT code (149 atoms): 824 s on 16 vCPUs (AMD EPYC).", "the molecule O₂ in each method, in our DFT code (2 atoms): 246 s on 8 vCPUs (AMD EPYC).", "r²SCAN force constants by finite differences, in our DFT code (150 atoms): 191 s on 8 vCPUs (AMD EPYC).", "HSE06 relaxation and single point, in our DFT code (150 atoms): 766 s on 16 vCPUs (Intel Xeon).", "single points in r²SCAN, HSE06, DD-PBE0, HISS, with the search for lower states, in our DFT code (150 atoms): 118 s on one H100.", "single points in HSE06, with the search for lower states, in our DFT code (150 atoms): 33 s on one H100."]}